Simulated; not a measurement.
{"series": "Rh adatoms on faces of Al", "what_changes": "the face", "about": "These values are gathered from the members' own records, and the series may have further members that aren't given here. A pair of members is compared in the methods that have both. The methods disagree on it if two put it in opposite orders, each by more than any stated margin, and it's otherwise too close to tell if one is within that margin. Signs are counted likewise. A percentage is null where the mean size is within the margin. Agreement between methods doesn't show that they're right.", "quantities": [{"quantity": "adsorption energy, in eV", "methods_and_checks": ["Plane-wave PAW in the DFT code. Sites and paths were searched on a learned potential that was corrected to each member's first method, and were converged in every semilocal one, while any hybrid's values are single points. An adsorption energy is from the clean slab and the free atom, and is negative where the atom binds. Against 26 measured adsorption energies of metal atoms, nearly all on metals, r²SCAN+rVV10's median error is 26% (0.53 eV; always guessing the measured median gives 15%), and it binds too strongly in 21. That misses our mark of 10%."], "members": [{"member": "Al(100)", "note": "Its own record lists a doubt, and the adatom is only metastable on the surface.", "r²SCAN+rVV10": -7.116, "PBEsol": -8.11, "RPBE": -6.59}, {"member": "Al(110)", "note": "Its own record lists a doubt, and the adatom is only metastable on the surface. A rearranged structure has an adsorption energy of -7.58 eV in r²SCAN+rVV10.", "r²SCAN+rVV10": -6.96, "PBEsol": -7.849, "RPBE": -6.365}, {"member": "Al(111)", "r²SCAN+rVV10": -5.529, "PBEsol": -6.436, "RPBE": -5.196}], "agreement": {"margin": 0.02, "all methods": {"on_each_member's_sign": {"agree": 3, "disagree": 0}, "on_each_pair's_order": {"agree": 3, "disagree": 0}}, "PBEsol against r²SCAN+rVV10": {"on_each_member's_sign": {"agree": 3, "disagree": 0}, "on_each_pair's_order": {"agree": 3, "disagree": 0}, "mean_difference": -0.93, "mean_absolute_difference_as_percent_of_the_mean_size": 14.2, "mean_absolute_difference_in_changes_between_members_as_percent_of_their_mean_size": 6.6}, "RPBE against r²SCAN+rVV10": {"on_each_member's_sign": {"agree": 3, "disagree": 0}, "on_each_pair's_order": {"agree": 3, "disagree": 0}, "mean_difference": 0.485, "mean_absolute_difference_as_percent_of_the_mean_size": 7.4, "mean_absolute_difference_in_changes_between_members_as_percent_of_their_mean_size": 16.5}}}, {"quantity": "barrier for hopping, in the easiest direction, in eV", "methods_and_checks": ["Plane-wave PAW in the DFT code. Sites and paths were searched on a learned potential that was corrected to each member's first method, and were converged in every semilocal one, while any hybrid's values are single points. A barrier for hopping is the highest saddle on the lowest route that was found from the adatom's lowest site to a copy of it, less that site's energy. On flat faces, mostly of metals, r²SCAN+rVV10's barriers have a median error of 26% against 87 measurements, which misses our mark of 20%."], "members": [{"member": "Al(110)", "note": "Its own record lists a doubt, and the adatom is only metastable on the surface. A rearranged structure has an adsorption energy of -7.58 eV in r²SCAN+rVV10.", "r²SCAN+rVV10": 0.75, "PBEsol": 0.742, "RPBE": 0.687}, {"member": "Al(111)", "r²SCAN+rVV10": 0.127, "PBEsol": 0.178, "RPBE": 0.125}], "agreement": {"margin": 0.02, "all methods": {"on_each_member's_sign": {"agree": 2, "disagree": 0}, "on_each_pair's_order": {"agree": 1, "disagree": 0}}, "PBEsol against r²SCAN+rVV10": {"on_each_member's_sign": {"agree": 2, "disagree": 0}, "on_each_pair's_order": {"agree": 1, "disagree": 0}, "mean_difference": 0.0215, "mean_absolute_difference_as_percent_of_the_mean_size": 6.7, "mean_absolute_difference_in_changes_between_members_as_percent_of_their_mean_size": 9.5}, "RPBE against r²SCAN+rVV10": {"on_each_member's_sign": {"agree": 2, "disagree": 0}, "on_each_pair's_order": {"agree": 1, "disagree": 0}, "mean_difference": -0.0325, "mean_absolute_difference_as_percent_of_the_mean_size": 7.4, "mean_absolute_difference_in_changes_between_members_as_percent_of_their_mean_size": 9.8}}}, {"quantity": "barrier for exchange with a surface atom, in eV", "methods_and_checks": ["Plane-wave PAW in the DFT code. Sites and paths were searched on a learned potential that was corrected to each member's first method, and were converged in every semilocal one, while any hybrid's values are single points. In an exchange the adatom takes a surface atom's place, and that atom becomes the adatom. On flat faces, mostly of metals, r²SCAN+rVV10's barriers have a median error of 26% against 87 measurements, which misses our mark of 20%."], "members": [{"member": "Al(110)", "note": "Its own record lists a doubt, and the adatom is only metastable on the surface. A rearranged structure has an adsorption energy of -7.58 eV in r²SCAN+rVV10.", "r²SCAN+rVV10": 0.471, "PBEsol": 0.421, "RPBE": 0.423}, {"member": "Al(111)", "r²SCAN+rVV10": 0.398, "PBEsol": 0.214, "RPBE": 0.262}], "agreement": {"margin": 0.02, "all methods": {"on_each_member's_sign": {"agree": 2, "disagree": 0}, "on_each_pair's_order": {"agree": 1, "disagree": 0}}, "PBEsol against r²SCAN+rVV10": {"on_each_member's_sign": {"agree": 2, "disagree": 0}, "on_each_pair's_order": {"agree": 1, "disagree": 0}, "mean_difference": -0.117, "mean_absolute_difference_as_percent_of_the_mean_size": 26.9, "mean_absolute_difference_in_changes_between_members_as_percent_of_their_mean_size": 183.6}, "RPBE against r²SCAN+rVV10": {"on_each_member's_sign": {"agree": 2, "disagree": 0}, "on_each_pair's_order": {"agree": 1, "disagree": 0}, "mean_difference": -0.092, "mean_absolute_difference_as_percent_of_the_mean_size": 21.2, "mean_absolute_difference_in_changes_between_members_as_percent_of_their_mean_size": 120.5}}}]}